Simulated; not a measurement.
{"material": "I4/mmm Pt₂Si(101) on I4/mmm Pa(101)", "family": "joints between two conductors", "design": {"substrate": "Pa", "film": "Pt2Si", "fit": 1}, "method": "One abrupt interface between two stoichiometric slabs in vacuum, at 0 K, with the film strained to the substrate. Indices are on the axes of each space group's standard setting. Each crystal was relaxed beforehand in r²SCAN+rVV10 in VASP. The learned potential PET-MAD ranked its faces and endings, and with D3 chose the arrangement, and but for magnetic metals and some other magnets set the film's thinning and inner displacements and each slab's far face, which DFT holds as they are. r²SCAN+rVV10 in our DFT code (PAW, 480 eV, dipole correction) relaxed up to 6 Å on each side of the interface, and the same atoms of each slab alone, for up to three pairs of endings. The values are those of the pair with the highest work of separation less the cost of its two cuts, which is the potential's less what the bare slabs gain in DFT.", "check_against_measurements": {"summary": "The works were compared with published values for 30 pairs. The 6 pairs of solid elements, whose values rest on estimated surface energies, were 0.27 J/m² off (root mean square), but the 24 of a metal on a carbide, nitride or boride, mostly measured as liquid drops and then raised by 28% (the median by which the solid metals' calculated surface energies exceed their liquids' measured surface tensions), were 1.3 J/m² too high on average, and their differences hardly beat predicting none (1.15 against 1.26 J/m²). The work functions of 41 faces, nearly all of elements, were 0.31 eV off, and 0.11 eV too low on average. Works between other compounds, and the distance, are unchecked. About a fifth of the library was added after this comparison: most of its magnets, ordered alloys and semimetals, every crystal of over 24 atoms, and those with Pr, Nd or a noble gas.", "properties": {"work of separation": {"bar": "missed, with an error in a change of 1.18 J/m², against a bar of 0.45 and 1.44 for predicting no change", "least_change_taken_as_resolved": "1.45 J/m²"}, "contact potential": {"bar": "missed, with an error in a change of 0.41 eV, against a bar of 0.30 and 0.82 for predicting no change", "least_change_taken_as_resolved": "0.45 eV"}}}, "warnings": ["Nothing tests how far the two crystals would react in time, or whether this interface could be grown. Other faces, endings or oxygen contents can give very different values."], "caution": "Some of these results are doubtful; see the notes after them.", "substrate": {"formula": "Pa", "space_group": "I4/mmm", "lattice_lengths_A": [3.911, 3.911, 3.18], "face": "(101)", "cells_in_the_ending": 1, "outer_planes_before_relaxing": "Pa, Pa at 2.5 Å", "bare_work_function_eV": 3.56}, "film": {"formula": "Pt2Si", "space_group": "I4/mmm", "lattice_lengths_A": [3.938, 3.938, 5.954], "face": "(101)", "cells_in_the_ending": 1, "outer_planes_before_relaxing": "Pt, Si at 0.8 Å, Pt at 1.6 Å", "on_the_relaxed_bare_face": "each element's outermost atom lies at a depth of 0.0 Å for Pt and 0.6 Å for Si", "note": "The lattice lengths are the unstrained crystal's, and the bare levels the strained film's.", "bare_work_function_eV": 4.97}, "fit": "5 cells of Pt₂Si(101) on 7 of Pa(101), with [010] along [010], in 69.0 Å² and 95 atoms; the film is strained by −0.7% and −1.1% in the plane and +1.2% along its normal", "values": {"work_of_separation_J_per_m2": 3.6, "shortest_distance_across_A": 2.67, "contact_potential_eV": 1.41}, "standard_errors": {}, "definitions": {"work_of_separation_J_per_m2": "The energy to part the interface into two relaxed slabs, with the film still strained.", "shortest_distance_across_A": "The shortest distance between an atom of the substrate and one of the film.", "contact_potential_eV": "The film's work function less the substrate's, on the bare faces that join."}, "search": ["the learned potential PET-MAD, with D3's dispersion, relaxed 32 placings, and has a work of separation of 4.28 J/m² for this one", "Pt₂Si ends, before relaxing and in one cell of its face, in Pt, Si at 0.8 Å, Pt at 1.6 Å"], "other_endings": [], "bonding": "shortest distance across 2.67 Å (Pt–Pa, the film's atom first); contacts within 1.17 times their covalent radii and 0.7 Å of both atoms' shortest: Pt–Pa 24.6 per nm² at 2.67–3.57 Å, Si–Pa 13.0 per nm² at 3.07–3.58 Å", "structure": {"cell_A": [[-2.397, 3.09, 0.0], [-15.138, -9.27, 0.0], [0.0, 0.0, 38.4]], "symbols": "Pa Pa Pa Pa Pa Pa Pa Pa Pa Pa Pa Pa Pa Pa Pa Pa Pa Pa Pa Pa Pa Pa Pa Pa Pa Pa Pa Pa Pa Pa Pa Pa Pa Pa Pa Pt Si Pt Pt Si Pt Pt Si Pt Pt Si Pt Pt Si Pt Pt Si Pt Pt Si Pt Pt Si Pt Pt Si Pt Pt Si Pt Pt Si Pt Pt Si Pt Pt Si Pt Pt Si Pt Pt Si Pt Pt Si Pt Pt Si Pt Pt Si Pt Pt Si Pt Pt Si Pt", "substrate_atoms": 35, "positions_from_the_learned_potential_A": [[-11.62, -4.03, 7.44], [-13.51, -5.52, 9.85], [-11.18, -3.72, 12.36], [-13.03, -4.77, 14.86], [-14.82, -6.86, 17.94], [-8.43, -4.03, 7.44], [-10.32, -5.52, 9.85], [-7.98, -3.72, 12.36], [-9.75, -4.71, 14.89], [-11.38, -6.61, 17.3], [-7.63, -0.94, 7.44], [-9.53, -2.43, 9.85], [-7.19, -0.63, 12.36], [-8.87, -1.49, 15.18], [-10.54, -3.49, 17.32], [-4.44, -0.94, 7.44], [-6.34, -2.43, 9.85], [-4.0, -0.63, 12.36], [-5.97, -1.72, 14.87], [-7.14, -3.27, 17.54], [-3.65, 2.15, 7.44], [-5.54, 0.66, 9.85], [-3.21, 2.46, 12.36], [-4.82, 1.36, 14.39], [-6.33, 0.35, 17.59], [-15.6, -7.12, 7.44], [-2.35, 0.66, 9.85], [-15.16, -6.81, 12.36], [-1.43, 1.71, 14.93], [-3.32, -0.26, 16.57], [-12.41, -7.12, 7.44], [-14.3, -8.61, 9.85], [-11.97, -6.81, 12.36], [-13.87, -7.88, 15.5], [-3.34, 2.3, 17.85], [-9.35, -2.65, 30.96], [-7.21, -3.47, 30.44], [-9.09, -4.93, 29.47], [-7.24, -3.49, 27.89], [-9.07, -4.92, 27.05], [-9.32, -2.63, 26.23], [-8.97, -4.84, 24.58], [-9.23, -2.57, 23.77], [-7.07, -3.38, 22.94], [-9.21, -2.62, 21.33], [-7.05, -3.47, 20.53], [-8.85, -4.79, 19.38], [-5.37, -2.03, 30.96], [-5.62, 0.24, 30.44], [-7.5, -1.22, 29.47], [-5.65, 0.22, 27.89], [-7.48, -1.21, 27.05], [-5.34, -2.02, 26.23], [-7.39, -1.13, 24.58], [-5.24, -1.94, 23.76], [-5.48, 0.35, 22.93], [-5.24, -1.94, 21.3], [-5.5, 0.36, 20.51], [-7.35, -1.22, 19.57], [-14.93, -6.98, 30.96], [-12.79, -7.79, 30.44], [-17.06, -6.16, 29.47], [-12.81, -7.82, 27.89], [-17.05, -6.15, 27.05], [-14.9, -6.96, 26.23], [-16.95, -6.08, 24.58], [-14.79, -6.88, 23.74], [-12.62, -7.66, 22.91], [-14.64, -6.76, 21.3], [-12.51, -7.58, 20.37], [-16.82, -5.96, 19.84], [-3.78, 1.67, 30.96], [-1.64, 0.86, 30.44], [-3.51, -0.6, 29.47], [-1.66, 0.84, 27.89], [-3.5, -0.59, 27.05], [-3.75, 1.69, 26.23], [-3.4, -0.51, 24.58], [-3.64, 1.79, 23.75], [-1.49, 0.99, 22.88], [-3.67, 1.82, 21.29], [-1.56, 0.97, 20.37], [-3.44, -0.44, 19.56], [-10.94, -6.36, 30.96], [-11.2, -4.08, 30.44], [-13.08, -5.54, 29.47], [-11.22, -4.11, 27.89], [-13.06, -5.53, 27.05], [-10.91, -6.34, 26.23], [-12.96, -5.46, 24.58], [-10.82, -6.27, 23.75], [-11.07, -3.99, 22.93], [-10.74, -6.22, 21.27], [-11.0, -3.96, 20.44], [-12.74, -5.3, 19.36]], "relaxed_positions_A": [[-11.62, -4.03, 7.44], [-13.51, -5.52, 9.85], [-11.18, -3.72, 12.36], [-12.78, -5.01, 14.9], [-14.82, -6.69, 17.56], [-8.43, -4.03, 7.44], [-10.32, -5.52, 9.85], [-7.98, -3.72, 12.36], [-9.54, -4.97, 14.81], [-11.44, -6.52, 17.11], [-7.63, -0.94, 7.44], [-9.53, -2.43, 9.85], [-7.19, -0.63, 12.36], [-8.75, -1.91, 14.76], [-10.62, -3.37, 17.07], [-4.44, -0.94, 7.44], [-6.34, -2.43, 9.85], [-4.0, -0.63, 12.36], [-5.74, -1.85, 14.85], [-7.25, -3.22, 17.27], [-3.65, 2.15, 7.44], [-5.54, 0.66, 9.85], [-3.21, 2.46, 12.36], [-4.84, 1.21, 14.52], [-6.33, 0.3, 17.4], [-15.6, -7.12, 7.44], [-2.35, 0.66, 9.85], [-15.16, -6.81, 12.36], [-1.49, 1.35, 14.82], [-3.43, -0.24, 16.61], [-12.41, -7.12, 7.44], [-14.3, -8.61, 9.85], [-11.97, -6.81, 12.36], [-13.63, -8.17, 14.89], [-3.26, 2.3, 17.65], [-9.41, -2.55, 30.81], [-7.27, -3.37, 30.28], [-9.15, -4.83, 29.32], [-7.29, -3.39, 27.73], [-9.13, -4.82, 26.89], [-9.38, -2.54, 26.07], [-9.03, -4.74, 24.42], [-9.28, -2.46, 23.6], [-7.13, -3.27, 22.78], [-9.25, -2.47, 21.14], [-7.08, -3.3, 20.35], [-8.86, -4.62, 19.25], [-5.42, -1.94, 30.81], [-5.68, 0.34, 30.28], [-7.56, -1.12, 29.32], [-5.7, 0.32, 27.73], [-7.54, -1.11, 26.89], [-5.39, -1.92, 26.07], [-7.44, -1.03, 24.42], [-5.29, -1.84, 23.6], [-5.52, 0.45, 22.79], [-5.25, -1.83, 21.15], [-5.49, 0.48, 20.36], [-7.36, -1.05, 19.47], [-14.98, -6.88, 30.81], [-12.84, -7.69, 30.28], [-17.12, -6.06, 29.32], [-12.87, -7.72, 27.73], [-17.1, -6.05, 26.89], [-14.96, -6.86, 26.07], [-17.0, -5.98, 24.42], [-14.84, -6.77, 23.58], [-12.66, -7.55, 22.75], [-14.71, -6.66, 21.12], [-12.56, -7.46, 20.23], [-16.82, -5.81, 19.56], [-3.83, 1.77, 30.81], [-1.69, 0.96, 30.28], [-3.57, -0.5, 29.32], [-1.72, 0.93, 27.73], [-3.55, -0.49, 26.89], [-3.8, 1.79, 26.07], [-3.46, -0.41, 24.42], [-3.68, 1.89, 23.6], [-1.52, 1.09, 22.75], [-3.64, 1.93, 21.14], [-1.51, 1.12, 20.26], [-3.39, -0.35, 19.49], [-11.0, -6.26, 30.81], [-11.25, -3.99, 30.28], [-13.13, -5.44, 29.32], [-11.28, -4.01, 27.73], [-13.12, -5.43, 26.89], [-10.97, -6.24, 26.07], [-13.02, -5.36, 24.42], [-10.86, -6.16, 23.58], [-11.11, -3.88, 22.76], [-10.75, -6.07, 21.08], [-11.03, -3.83, 20.22], [-12.83, -5.2, 19.31]], "largest_force_eV_per_A": 0.407}, "notes_on_the_results": {"warnings": ["The joined cell has rearranged, moving an atom of Pa in Pa by 1.2 Å, and another search could end elsewhere.", "Relaxation hadn't settled in the joined cell (0.41 eV/Å)."]}, "run_times": ["structure search with the learned potential PET-MAD and D3 (95 atoms): 207 s on 16 vCPUs (AMD EPYC).", "r²SCAN+rVV10 relaxation of a slab in our DFT code, 4 runs (35 to 95 atoms): 3,184 to 4,616 s each on 16 vCPUs (Intel Xeon).", "r²SCAN+rVV10 single point of a slab in our DFT code, 2 runs (35 to 95 atoms): 325 to 1,867 s each on 16 vCPUs (Intel Xeon).", "r²SCAN+rVV10 relaxation of a slab in our DFT code (60 atoms): 95 s on 16 vCPUs (Intel Xeon).", "r²SCAN+rVV10 single point of a slab in our DFT code (60 atoms): 94 s on 16 vCPUs (Intel Xeon)."]}